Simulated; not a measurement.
{"material": "amorphous B₀.₆Lu₀.₄O₁.₅ on GaN", "family": "amorphous insulators on GaN and silicon carbide", "design": {"channel": "GaN", "host": "B", "guest": "Lu", "share": 0.4, "nitrogen": 0}, "what": "one periodic stack of amorphous B₀.₆Lu₀.₄O₁.₅ and GaN(0001), with two interfaces", "formula": "Ga120Lu20B30H18N120O84", "method": "Quenched from the melt with the learned potential PET-MAD, and partly relaxed in r²SCAN with the channel's inner planes held. The barriers use this stack's line-up, HSE06 edges for the channel, and dielectric-dependent PBE0 edges for the vibrating glass. The channel is two mirrored halves, whose backs are capped with hydrogen and face each other across a gap.", "check_against_measurements": {"summary": "Barriers for holes were compared with 18 photoemission values from three groups, mostly of simple oxides on GaN. A change of insulator within one group's values was 0.63 eV off, against 1.03 eV for predicting no change, but among the metal oxides alone it was hardly better than predicting no change. Barriers for electrons failed the same check (1.6 eV off, no better than no change), and oxynitrides, the interface's own dipole and the other properties are unchecked.", "properties": {"barrier for holes": {"bar": "missed, with an error in a change of 0.63 eV, where 0.5 was allowed and predicting no change gives 1.03", "least_change_taken_as_resolved": "0.65 eV"}}, "failed": {"barrier for electrons": "an error in a change of 1.63 eV, against a bar of 0.50 and 1.60 for predicting no change"}}, "known_limit": "Against 12 measured cases on GaN and SiC, ten of this method's conduction edges were within about 0.8 eV, as often high as low. MgO's was about 3 eV too low, and that of an oxide of Al and Ti 1.5 eV too high. So a change in the barrier for electrons between insulators was no better than predicting none.", "caveats": ["By our own rule, a cell is partly crystallised if its cations' strongest Bragg peak is over half a perfect crystal's. Glassy ones have 0.15 to 0.4 of it, and some lie between.", "The hybrid's gaps of these glasses can miss those of real films by about 2 eV either way. Silica's is 9.9 eV against a measured 8.9 (Afanas'ev and Stesmans, 2000), and MgO's barriers on GaN are 2.3 eV for holes and 0.1 for electrons, against a measured 1.2 and 2.8 (Supardan and colleagues, 2019)."], "quench_ps": 13.8, "partly_crystallised": false, "strongest_bragg_peak_of_the_cations": 0.185, "barriers_ev": {"electrons": 3.041, "holes": 1.448}, "r2scan_gap_at_one_k_point_ev": 2.235, "largest_force_left_ev_angstrom": 0.111, "structure_from_learned_potential": {"lattice_angstrom": [[9.567, 5.524, 0.0], [-9.567, 5.524, 0.0], [0.0, 0.0, 46.49]], "sites_fractional": [["Ga", 0.001, 0.4997, 0.6022], ["Ga", 0.1668, 0.841, 0.6068], ["Ga", 0.999, 0.0022, 0.5999], ["Ga", 0.1619, 0.3343, 0.6009], ["Ga", 0.3361, 0.6648, 0.6043], ["Ga", 0.3329, 0.1765, 0.603], ["Ga", 0.5062, 0.5038, 0.6016], ["Ga", 0.6592, 0.8331, 0.6021], ["Ga", 0.4971, 0.0045, 0.6065], ["Ga", 0.6701, 0.339, 0.6032], ["Ga", 0.8355, 0.6698, 0.6015], ["Ga", 0.8337, 0.1634, 0.6023], ["N", 0.1704, 0.6725, 0.592], ["N", 0.3327, 0.0062, 0.5911], ["N", 0.1651, 0.1698, 0.5885], ["N", 0.3351, 0.4988, 0.5895], ["N", 0.4939, 0.8374, 0.5897], ["N", 0.5025, 0.3362, 0.5886], ["N", 0.6681, 0.6714, 0.5887], ["N", 0.8278, 0.9957, 0.5881], ["N", 0.6672, 0.1689, 0.5914], ["N", 0.8378, 0.5041, 0.5887], ["N", 0.0013, 0.835, 0.5894], ["N", 0.9957, 0.3304, 0.5879], ["Ga", 0.1679, 0.6685, 0.5488], ["Ga", 0.3334, 0.0004, 0.5487], ["Ga", 0.1672, 0.1673, 0.5468], ["Ga", 0.3339, 0.5003, 0.5473], ["Ga", 0.4986, 0.8343, 0.5479], ["Ga", 0.5003, 0.3333, 0.5472], ["Ga", 0.667, 0.6676, 0.547], ["Ga", 0.8321, 0.9992, 0.5468], ["Ga", 0.6661, 0.1665, 0.5484], ["Ga", 0.8339, 0.5001, 0.5472], ["Ga", 0.0009, 0.833, 0.5474], ["Ga", 0.999, 0.3327, 0.5467], ["N", 0.0, 0.5, 0.5339], ["N", 0.1667, 0.8333, 0.5339], ["N", 0.0, 0.0, 0.5339], ["N", 0.1667, 0.3333, 0.5339], ["N", 0.3333, 0.6667, 0.5339], ["N", 0.3333, 0.1667, 0.5339], ["N", 0.5, 0.5, 0.5339], ["N", 0.6667, 0.8333, 0.5339], ["N", 0.5, 0.0, 0.5339], ["N", 0.6667, 0.3333, 0.5339], ["N", 0.8333, 0.6667, 0.5339], ["N", 0.8333, 0.1667, 0.5339], ["Ga", 0.0, 0.5, 0.4918], ["Ga", 0.1667, 0.8333, 0.4918], ["Ga", 0.0, 0.0, 0.4918], ["Ga", 0.1667, 0.3333, 0.4918], ["Ga", 0.3333, 0.6667, 0.4918], ["Ga", 0.3333, 0.1667, 0.4918], ["Ga", 0.5, 0.5, 0.4918], ["Ga", 0.6667, 0.8333, 0.4918], ["Ga", 0.5, 0.0, 0.4918], ["Ga", 0.6667, 0.3333, 0.4918], ["Ga", 0.8333, 0.6667, 0.4918], ["Ga", 0.8333, 0.1667, 0.4918], ["N", 0.1667, 0.6667, 0.478], ["N", 0.3333, 1.0, 0.478], ["N", 0.1667, 0.1667, 0.478], ["N", 0.3333, 0.5, 0.478], ["N", 0.5, 0.8333, 0.478], ["N", 0.5, 0.3333, 0.478], ["N", 0.6667, 0.6667, 0.478], ["N", 0.8333, 1.0, 0.478], ["N", 0.6667, 0.1667, 0.478], ["N", 0.8333, 0.5, 0.478], ["N", 0.0, 0.8333, 0.478], ["N", 1.0, 0.3333, 0.478], ["Ga", 0.1667, 0.6667, 0.4359], ["Ga", 0.3333, 1.0, 0.4359], ["Ga", 0.1667, 0.1667, 0.4359], ["Ga", 0.3333, 0.5, 0.4359], ["Ga", 0.5, 0.8333, 0.4359], ["Ga", 0.5, 0.3333, 0.4359], ["Ga", 0.6667, 0.6667, 0.4359], ["Ga", 0.8333, 1.0, 0.4359], ["Ga", 0.6667, 0.1667, 0.4359], ["Ga", 0.8333, 0.5, 0.4359], ["Ga", 0.0, 0.8333, 0.4359], ["Ga", 1.0, 0.3333, 0.4359], ["N", 0.0, 0.5, 0.4222], ["N", 0.1667, 0.8333, 0.4222], ["N", 0.0, 0.0, 0.4222], ["N", 0.1667, 0.3333, 0.4222], ["N", 0.3333, 0.6667, 0.4222], ["N", 0.3333, 0.1667, 0.4222], ["N", 0.5, 0.5, 0.4222], ["N", 0.6667, 0.8333, 0.4222], ["N", 0.5, 0.0, 0.4222], ["N", 0.6667, 0.3333, 0.4222], ["N", 0.8333, 0.6667, 0.4222], ["N", 0.8333, 0.1667, 0.4222], ["Ga", 0.0, 0.5, 0.3801], ["Ga", 0.1667, 0.8333, 0.3801], ["Ga", 0.0, 0.0, 0.3801], ["Ga", 0.1667, 0.3333, 0.3801], ["Ga", 0.3333, 0.6667, 0.3801], ["Ga", 0.3333, 0.1667, 0.3801], ["Ga", 0.5, 0.5, 0.3801], ["Ga", 0.6667, 0.8333, 0.3801], ["Ga", 0.5, 0.0, 0.3801], ["Ga", 0.6667, 0.3333, 0.3801], ["Ga", 0.8333, 0.6667, 0.3801], ["Ga", 0.8333, 0.1667, 0.3801], ["N", 0.1667, 0.6667, 0.3663], ["N", 0.3333, 1.0, 0.3663], ["N", 0.1667, 0.1667, 0.3663], ["N", 0.3333, 0.5, 0.3663], ["N", 0.5, 0.8333, 0.3663], ["N", 0.5, 0.3333, 0.3663], ["N", 0.6667, 0.6667, 0.3663], ["N", 0.8333, 1.0, 0.3663], ["N", 0.6667, 0.1667, 0.3663], ["N", 0.8333, 0.5, 0.3663], ["N", 0.0, 0.8333, 0.3663], ["N", 1.0, 0.3333, 0.3663], ["H", 0.3333, 1.0, 0.3444], ["H", 0.1667, 0.1667, 0.3444], ["H", 0.3333, 0.5, 0.3444], ["H", 0.5, 0.8333, 0.3444], ["H", 0.6667, 0.6667, 0.3444], ["H", 0.6667, 0.1667, 0.3444], ["H", 0.8333, 0.5, 0.3444], ["H", 0.0, 0.8333, 0.3444], ["H", 1.0, 0.3333, 0.3444], ["Ga", 0.002, 0.494, 0.9962], ["Ga", 0.1679, 0.8329, 0.0005], ["Ga", 0.0023, 0.0038, 0.0026], ["Ga", 0.1688, 0.3364, 0.0019], ["Ga", 0.3407, 0.6708, 0.9995], ["Ga", 0.3296, 0.1645, 0.004], ["Ga", 0.4947, 0.4922, 0.002], ["Ga", 0.6742, 0.8261, 0.9995], ["Ga", 0.5017, 0.0035, 0.0015], ["Ga", 0.6675, 0.3336, 0.0004], ["Ga", 0.8426, 0.6679, 0.0003], ["Ga", 0.8278, 0.1589, 0.9964], ["N", 0.167, 0.6635, 0.0119], ["N", 0.3319, 0.9964, 0.0151], ["N", 0.1668, 0.1714, 0.0161], ["N", 0.3351, 0.5046, 0.0152], ["N", 0.5083, 0.8358, 0.0131], ["N", 0.5012, 0.3285, 0.0149], ["N", 0.669, 0.6574, 0.0133], ["N", 0.8323, 0.9978, 0.0136], ["N", 0.669, 0.1691, 0.0138], ["N", 0.8389, 0.4991, 0.0124], ["N", 0.0034, 0.8356, 0.0147], ["N", 0.9958, 0.3276, 0.0124], ["Ga", 0.1663, 0.6653, 0.0549], ["Ga", 0.3331, 0.9987, 0.0566], ["Ga", 0.1664, 0.1676, 0.0572], ["Ga", 0.3334, 0.5009, 0.0565], ["Ga", 0.5013, 0.8334, 0.0554], ["Ga", 0.501, 0.3329, 0.0566], ["Ga", 0.6673, 0.6658, 0.0557], ["Ga", 0.8326, 0.0005, 0.0555], ["Ga", 0.6678, 0.1673, 0.0556], ["Ga", 0.8349, 0.4999, 0.0552], ["Ga", 0.0007, 0.8336, 0.0563], ["Ga", 0.9984, 0.3323, 0.0548], ["N", 0.0, 0.5, 0.0696], ["N", 0.1667, 0.8333, 0.0696], ["N", 0.0, 0.0, 0.0696], ["N", 0.1667, 0.3333, 0.0696], ["N", 0.3333, 0.6667, 0.0696], ["N", 0.3333, 0.1667, 0.0696], ["N", 0.5, 0.5, 0.0696], ["N", 0.6667, 0.8333, 0.0696], ["N", 0.5, 0.0, 0.0696], ["N", 0.6667, 0.3333, 0.0696], ["N", 0.8333, 0.6667, 0.0696], ["N", 0.8333, 0.1667, 0.0696], ["Ga", 0.0, 0.5, 0.1117], ["Ga", 0.1667, 0.8333, 0.1117], ["Ga", 0.0, 0.0, 0.1117], ["Ga", 0.1667, 0.3333, 0.1117], ["Ga", 0.3333, 0.6667, 0.1117], ["Ga", 0.3333, 0.1667, 0.1117], ["Ga", 0.5, 0.5, 0.1117], ["Ga", 0.6667, 0.8333, 0.1117], ["Ga", 0.5, 0.0, 0.1117], ["Ga", 0.6667, 0.3333, 0.1117], ["Ga", 0.8333, 0.6667, 0.1117], ["Ga", 0.8333, 0.1667, 0.1117], ["N", 0.1667, 0.6667, 0.1255], ["N", 0.3333, 1.0, 0.1255], ["N", 0.1667, 0.1667, 0.1255], ["N", 0.3333, 0.5, 0.1255], ["N", 0.5, 0.8333, 0.1255], ["N", 0.5, 0.3333, 0.1255], ["N", 0.6667, 0.6667, 0.1255], ["N", 0.8333, 1.0, 0.1255], ["N", 0.6667, 0.1667, 0.1255], ["N", 0.8333, 0.5, 0.1255], ["N", 0.0, 0.8333, 0.1255], ["N", 1.0, 0.3333, 0.1255], ["Ga", 0.1667, 0.6667, 0.1676], ["Ga", 0.3333, 1.0, 0.1676], ["Ga", 0.1667, 0.1667, 0.1676], ["Ga", 0.3333, 0.5, 0.1676], ["Ga", 0.5, 0.8333, 0.1676], ["Ga", 0.5, 0.3333, 0.1676], ["Ga", 0.6667, 0.6667, 0.1676], ["Ga", 0.8333, 1.0, 0.1676], ["Ga", 0.6667, 0.1667, 0.1676], ["Ga", 0.8333, 0.5, 0.1676], ["Ga", 0.0, 0.8333, 0.1676], ["Ga", 1.0, 0.3333, 0.1676], ["N", 0.0, 0.5, 0.1814], ["N", 0.1667, 0.8333, 0.1814], ["N", 0.0, 0.0, 0.1814], ["N", 0.1667, 0.3333, 0.1814], ["N", 0.3333, 0.6667, 0.1814], ["N", 0.3333, 0.1667, 0.1814], ["N", 0.5, 0.5, 0.1814], ["N", 0.6667, 0.8333, 0.1814], ["N", 0.5, 0.0, 0.1814], ["N", 0.6667, 0.3333, 0.1814], ["N", 0.8333, 0.6667, 0.1814], ["N", 0.8333, 0.1667, 0.1814], ["Ga", 0.0, 0.5, 0.2235], ["Ga", 0.1667, 0.8333, 0.2235], ["Ga", 0.0, 0.0, 0.2235], ["Ga", 0.1667, 0.3333, 0.2235], ["Ga", 0.3333, 0.6667, 0.2235], ["Ga", 0.3333, 0.1667, 0.2235], ["Ga", 0.5, 0.5, 0.2235], ["Ga", 0.6667, 0.8333, 0.2235], ["Ga", 0.5, 0.0, 0.2235], ["Ga", 0.6667, 0.3333, 0.2235], ["Ga", 0.8333, 0.6667, 0.2235], ["Ga", 0.8333, 0.1667, 0.2235], ["N", 0.1667, 0.6667, 0.2372], ["N", 0.3333, 1.0, 0.2372], ["N", 0.1667, 0.1667, 0.2372], ["N", 0.3333, 0.5, 0.2372], ["N", 0.5, 0.8333, 0.2372], ["N", 0.5, 0.3333, 0.2372], ["N", 0.6667, 0.6667, 0.2372], ["N", 0.8333, 1.0, 0.2372], ["N", 0.6667, 0.1667, 0.2372], ["N", 0.8333, 0.5, 0.2372], ["N", 0.0, 0.8333, 0.2372], ["N", 1.0, 0.3333, 0.2372], ["H", 0.3333, 1.0, 0.2592], ["H", 0.1667, 0.1667, 0.2592], ["H", 0.3333, 0.5, 0.2592], ["H", 0.5, 0.8333, 0.2592], ["H", 0.6667, 0.6667, 0.2592], ["H", 0.6667, 0.1667, 0.2592], ["H", 0.8333, 0.5, 0.2592], ["H", 0.0, 0.8333, 0.2592], ["H", 1.0, 0.3333, 0.2592], ["O", 0.5998, 0.9438, 0.808], ["O", 0.7882, 0.1414, 0.9579], ["O", 0.262, 0.8933, 0.787], ["O", 0.6285, 0.8054, 0.7725], ["O", 0.6458, 0.4472, 0.6984], ["O", 0.8437, 0.9753, 0.6782], ["O", 0.6249, 0.4973, 0.9263], ["B", 0.132, 0.9147, 0.7213], ["B", 0.789, 0.1054, 0.8825], ["O", 0.1603, 0.5947, 0.8196], ["B", 0.327, 0.4072, 0.9505], ["O", 0.417, 0.0924, 0.8596], ["B", 0.5943, 0.3717, 0.9386], ["O", 0.8943, 0.6981, 0.9606], ["O", 0.8403, 0.01, 0.8103], ["O", 0.4929, 0.0209, 0.6463], ["B", 0.552, 0.8148, 0.7947], ["O", 0.6375, 0.8073, 0.9039], ["O", 0.2018, 0.9529, 0.8858], ["Lu", 0.7815, 0.5026, 0.7769], ["B", 0.7309, 0.0449, 0.8152], ["B", 0.0172, 0.6487, 0.7309], ["B", 0.0528, 0.3874, 0.6529], ["B", 0.3846, 0.9492, 0.7699], ["O", 0.6376, 0.012, 0.7185], ["Lu", 0.3335, 0.0616, 0.6673], ["O", 0.8804, 0.8851, 0.7341], ["Lu", 0.6208, 0.1702, 0.7376], ["O", 0.4904, 0.7866, 0.6832], ["O", 0.3971, 0.3, 0.698], ["O", 0.0506, 0.7697, 0.715], ["O", 0.0749, 0.1883, 0.802], ["O", 0.1879, 0.9677, 0.747], ["O", 0.6158, 0.8283, 0.6412], ["B", 0.9778, 0.0703, 0.8755], ["Lu", 0.7652, 0.7249, 0.9251], ["B", 0.6491, 0.8406, 0.8749], ["Lu", 0.5195, 0.7777, 0.7304], ["B", 0.1342, 0.4629, 0.8173], ["O", 0.6822, 0.3967, 0.6407], ["O", 0.2794, 0.1263, 0.9658], ["O", 0.4198, 0.8344, 0.8631], ["Lu", 0.2643, 0.2779, 0.8343], ["O", 0.0069, 0.8176, 0.9198], ["O", 0.2728, 0.646, 0.8927], ["B", 0.6451, 0.5705, 0.703], ["B", 0.361, 0.791, 0.8888], ["O", 0.4861, 0.005, 0.9624], ["B", 0.8184, 0.7507, 0.7281], ["O", 0.7643, 0.1715, 0.8244], ["O", 0.4988, 0.2515, 0.9239], ["O", 0.015, 0.355, 0.729], ["O", 0.4809, 0.0837, 0.7705], ["B", 0.0221, 0.783, 0.9476], ["Lu", 0.2371, 0.6573, 0.7755], ["B", 0.8921, 0.0402, 0.6531], ["O", 0.3301, 0.4391, 0.9216], ["O", 0.8502, 0.4762, 0.9024], ["O", 0.1726, 0.0656, 0.9236], ["O", 0.6776, 0.3584, 0.9595], ["Lu", 0.554, 0.8738, 0.9417], ["O", 0.0227, 0.0211, 0.9633], ["O", 0.3877, 0.2989, 0.7992], ["O", 0.5593, 0.3766, 0.7623], ["Lu", 0.8414, 0.834, 0.7807], ["O", 0.0042, 0.338, 0.6799], ["B", 0.0896, 0.9511, 0.9036], ["O", 0.8064, 0.6504, 0.6421], ["O", 0.4383, 0.4235, 0.9653], ["O", 0.5361, 0.1958, 0.6977], ["Lu", 0.9634, 0.8455, 0.6718], ["O", 0.6827, 0.7999, 0.9604], ["B", 0.0853, 0.3622, 0.7039], ["O", 0.783, 0.6391, 0.8818], ["O", 0.4272, 0.7068, 0.8035], ["Lu", 0.4479, 0.3798, 0.8947], ["Lu", 0.6529, 0.004, 0.6739], ["B", 0.1135, 0.29, 0.7801], ["O", 0.7756, 0.6957, 0.6997], ["O", 0.1555, 0.9915, 0.6969], ["O", 0.609, 0.743, 0.8537], ["O", 0.197, 0.3681, 0.9622], ["O", 0.3766, 0.6347, 0.6428], ["O", 0.3468, 0.5895, 0.7475], ["B", 0.6825, 0.5181, 0.6439], ["Lu", 0.3441, 0.4028, 0.6644], ["O", 0.1757, 0.4081, 0.8383], ["Lu", 0.8197, 0.3156, 0.9329], ["O", 0.3291, 0.2158, 0.6418], ["O", 0.815, 0.3526, 0.7488], ["O", 0.4331, 0.4673, 0.8541], ["O", 0.8374, 0.1196, 0.6414], ["B", 0.1604, 0.9214, 0.776], ["O", 0.5533, 0.517, 0.6423], ["O", 0.1722, 0.2762, 0.7573], ["O", 0.532, 0.5796, 0.7098], ["O", 0.1524, 0.8326, 0.9593], ["O", 0.721, 0.9807, 0.8672], ["O", 0.024, 0.098, 0.8467], ["O", 0.9844, 0.0081, 0.6394], ["O", 0.6552, 0.4048, 0.8695], ["O", 0.3636, 0.6871, 0.9596], ["B", 0.5168, 0.3318, 0.7906], ["O", 0.9828, 0.9676, 0.8894], ["O", 0.6237, 0.3502, 0.8099], ["O", 0.9605, 0.529, 0.7149], ["O", 0.2834, 0.1921, 0.8736], ["O", 0.7769, 0.6505, 0.8062], ["O", 0.0069, 0.4733, 0.9557], ["O", 0.0543, 0.9129, 0.7904], ["B", 0.1511, 0.0743, 0.9525], ["Lu", 0.3629, 0.4112, 0.7388], ["Lu", 0.3628, 0.636, 0.8475], ["B", 0.5272, 0.3149, 0.6981], ["B", 0.9732, 0.1002, 0.8201], ["Lu", 0.6565, 0.5813, 0.8433], ["O", 0.93, 0.1532, 0.8875], ["O", 0.7287, 0.1798, 0.8905], ["B", 0.4914, 0.7439, 0.6558], ["Lu", 0.6256, 0.2133, 0.849], ["O", 0.783, 0.6534, 0.7492], ["O", 0.104, 0.407, 0.7887], ["Lu", 0.2046, 0.5441, 0.9333], ["O", 0.0081, 0.4658, 0.6401], ["O", 0.3907, 0.8495, 0.7531], ["O", 0.0384, 0.643, 0.7594], ["O", 0.2189, 0.3904, 0.7017], ["B", 0.9291, 0.41, 0.7311], ["B", 0.771, 0.5083, 0.8864], ["O", 0.1539, 0.879, 0.6451], ["B", 0.3003, 0.0749, 0.8719], ["O", 0.4009, 0.879, 0.9124], ["O", 0.1489, 0.3518, 0.6409], ["Lu", 0.3557, 0.0256, 0.9327]]}, "structure_after_r2scan": {"lattice_angstrom": [[9.567, 5.524, 0.0], [-9.567, 5.524, 0.0], [0.0, 0.0, 46.49]], "sites_fractional": [["Ga", 0.0011, 0.4993, 0.6026], ["Ga", 0.1667, 0.8408, 0.6072], ["Ga", 0.9989, 0.0018, 0.6003], ["Ga", 0.1617, 0.334, 0.6012], ["Ga", 0.3366, 0.6647, 0.6047], ["Ga", 0.333, 0.1762, 0.6034], ["Ga", 0.5062, 0.5034, 0.6021], ["Ga", 0.6596, 0.8328, 0.6024], ["Ga", 0.4971, 0.0038, 0.6067], ["Ga", 0.6702, 0.3388, 0.6034], ["Ga", 0.8355, 0.6694, 0.602], ["Ga", 0.8335, 0.163, 0.6026], ["N", 0.1709, 0.6721, 0.5922], ["N", 0.3328, 0.0061, 0.5913], ["N", 0.165, 0.1696, 0.5887], ["N", 0.3353, 0.4986, 0.5897], ["N", 0.4943, 0.8369, 0.5898], ["N", 0.5026, 0.3362, 0.5888], ["N", 0.6681, 0.6709, 0.5889], ["N", 0.8279, 0.9956, 0.5883], ["N", 0.6672, 0.1687, 0.5916], ["N", 0.8381, 0.5042, 0.5888], ["N", 0.001, 0.8346, 0.5896], ["N", 0.9957, 0.3301, 0.588], ["Ga", 0.168, 0.6686, 0.549], ["Ga", 0.3334, 0.0005, 0.5489], ["Ga", 0.1672, 0.1674, 0.5471], ["Ga", 0.334, 0.5002, 0.5475], ["Ga", 0.4986, 0.8343, 0.5481], ["Ga", 0.5002, 0.3334, 0.5474], ["Ga", 0.6671, 0.6676, 0.5472], ["Ga", 0.8321, 0.9992, 0.5469], ["Ga", 0.6661, 0.1665, 0.5486], ["Ga", 0.834, 0.5003, 0.5474], ["Ga", 0.0007, 0.8329, 0.5476], ["Ga", 0.999, 0.3326, 0.5468], ["N", 0.0, 0.5, 0.5339], ["N", 0.1667, 0.8333, 0.5339], ["N", 0.0, 0.0, 0.5339], ["N", 0.1667, 0.3333, 0.5339], ["N", 0.3333, 0.6667, 0.5339], ["N", 0.3333, 0.1667, 0.5339], ["N", 0.5, 0.5, 0.5339], ["N", 0.6667, 0.8333, 0.5339], ["N", 0.5, 0.0, 0.5339], ["N", 0.6667, 0.3333, 0.5339], ["N", 0.8333, 0.6667, 0.5339], ["N", 0.8333, 0.1667, 0.5339], ["Ga", 0.0, 0.5, 0.4918], ["Ga", 0.1667, 0.8333, 0.4918], ["Ga", 0.0, 0.0, 0.4918], ["Ga", 0.1667, 0.3333, 0.4918], ["Ga", 0.3333, 0.6667, 0.4918], ["Ga", 0.3333, 0.1667, 0.4918], ["Ga", 0.5, 0.5, 0.4918], ["Ga", 0.6667, 0.8333, 0.4918], ["Ga", 0.5, 0.0, 0.4918], ["Ga", 0.6667, 0.3333, 0.4918], ["Ga", 0.8333, 0.6667, 0.4918], ["Ga", 0.8333, 0.1667, 0.4918], ["N", 0.1667, 0.6667, 0.478], ["N", 0.3333, 1.0, 0.478], ["N", 0.1667, 0.1667, 0.478], ["N", 0.3333, 0.5, 0.478], ["N", 0.5, 0.8333, 0.478], ["N", 0.5, 0.3333, 0.478], ["N", 0.6667, 0.6667, 0.478], ["N", 0.8333, 1.0, 0.478], ["N", 0.6667, 0.1667, 0.478], ["N", 0.8333, 0.5, 0.478], ["N", 0.0, 0.8333, 0.478], ["N", 1.0, 0.3333, 0.478], ["Ga", 0.1667, 0.6667, 0.4359], ["Ga", 0.3333, 1.0, 0.4359], ["Ga", 0.1667, 0.1667, 0.4359], ["Ga", 0.3333, 0.5, 0.4359], ["Ga", 0.5, 0.8333, 0.4359], ["Ga", 0.5, 0.3333, 0.4359], ["Ga", 0.6667, 0.6667, 0.4359], ["Ga", 0.8333, 1.0, 0.4359], ["Ga", 0.6667, 0.1667, 0.4359], ["Ga", 0.8333, 0.5, 0.4359], ["Ga", 0.0, 0.8333, 0.4359], ["Ga", 1.0, 0.3333, 0.4359], ["N", 0.0, 0.5, 0.4222], ["N", 0.1667, 0.8333, 0.4222], ["N", 0.0, 0.0, 0.4222], ["N", 0.1667, 0.3333, 0.4222], ["N", 0.3333, 0.6667, 0.4222], ["N", 0.3333, 0.1667, 0.4222], ["N", 0.5, 0.5, 0.4222], ["N", 0.6667, 0.8333, 0.4222], ["N", 0.5, 0.0, 0.4222], ["N", 0.6667, 0.3333, 0.4222], ["N", 0.8333, 0.6667, 0.4222], ["N", 0.8333, 0.1667, 0.4222], ["Ga", 0.0, 0.5, 0.3801], ["Ga", 0.1667, 0.8333, 0.3801], ["Ga", 0.0, 0.0, 0.3801], ["Ga", 0.1667, 0.3333, 0.3801], ["Ga", 0.3333, 0.6667, 0.3801], ["Ga", 0.3333, 0.1667, 0.3801], ["Ga", 0.5, 0.5, 0.3801], ["Ga", 0.6667, 0.8333, 0.3801], ["Ga", 0.5, 0.0, 0.3801], ["Ga", 0.6667, 0.3333, 0.3801], ["Ga", 0.8333, 0.6667, 0.3801], ["Ga", 0.8333, 0.1667, 0.3801], ["N", 0.1667, 0.6667, 0.3663], ["N", 0.3333, 1.0, 0.3663], ["N", 0.1667, 0.1667, 0.3663], ["N", 0.3333, 0.5, 0.3663], ["N", 0.5, 0.8333, 0.3663], ["N", 0.5, 0.3333, 0.3663], ["N", 0.6667, 0.6667, 0.3663], ["N", 0.8333, 1.0, 0.3663], ["N", 0.6667, 0.1667, 0.3663], ["N", 0.8333, 0.5, 0.3663], ["N", 0.0, 0.8333, 0.3663], ["N", 1.0, 0.3333, 0.3663], ["H", 0.3333, 1.0, 0.3444], ["H", 0.1667, 0.1667, 0.3444], ["H", 0.3333, 0.5, 0.3444], ["H", 0.5, 0.8333, 0.3444], ["H", 0.6667, 0.6667, 0.3444], ["H", 0.6667, 0.1667, 0.3444], ["H", 0.8333, 0.5, 0.3444], ["H", 0.0, 0.8333, 0.3444], ["H", 1.0, 0.3333, 0.3444], ["Ga", 0.0004, 0.4926, 0.9962], ["Ga", 0.1662, 0.832, 0.0004], ["Ga", 0.0014, 0.0038, 0.0026], ["Ga", 0.1677, 0.3362, 0.0018], ["Ga", 0.3409, 0.6718, 0.9993], ["Ga", 0.3282, 0.1638, 0.0036], ["Ga", 0.4931, 0.4915, 0.0019], ["Ga", 0.6725, 0.8249, 0.9993], ["Ga", 0.4995, 0.0034, 0.0014], ["Ga", 0.6663, 0.3331, 0.0001], ["Ga", 0.841, 0.6675, 0.0002], ["Ga", 0.8243, 0.1556, 0.9964], ["N", 0.166, 0.6628, 0.0119], ["N", 0.3298, 0.9958, 0.0151], ["N", 0.1663, 0.1716, 0.0161], ["N", 0.3341, 0.5046, 0.0152], ["N", 0.5079, 0.8365, 0.0133], ["N", 0.5002, 0.3278, 0.0148], ["N", 0.6677, 0.6565, 0.0133], ["N", 0.8309, 0.9965, 0.0137], ["N", 0.6678, 0.169, 0.0138], ["N", 0.8378, 0.4987, 0.0124], ["N", 0.0022, 0.8352, 0.0147], ["N", 0.9938, 0.3256, 0.0122], ["Ga", 0.1662, 0.6652, 0.0548], ["Ga", 0.3328, 0.9987, 0.0565], ["Ga", 0.1664, 0.1678, 0.0571], ["Ga", 0.3332, 0.501, 0.0564], ["Ga", 0.5013, 0.8336, 0.0553], ["Ga", 0.5008, 0.3327, 0.0564], ["Ga", 0.6671, 0.6657, 0.0556], ["Ga", 0.8324, 0.0003, 0.0555], ["Ga", 0.6676, 0.1673, 0.0555], ["Ga", 0.8347, 0.4998, 0.055], ["Ga", 0.0005, 0.8336, 0.0562], ["Ga", 0.998, 0.3318, 0.0547], ["N", 0.0, 0.5, 0.0696], ["N", 0.1667, 0.8333, 0.0696], ["N", 0.0, 0.0, 0.0696], ["N", 0.1667, 0.3333, 0.0696], ["N", 0.3333, 0.6667, 0.0696], ["N", 0.3333, 0.1667, 0.0696], ["N", 0.5, 0.5, 0.0696], ["N", 0.6667, 0.8333, 0.0696], ["N", 0.5, 0.0, 0.0696], ["N", 0.6667, 0.3333, 0.0696], ["N", 0.8333, 0.6667, 0.0696], ["N", 0.8333, 0.1667, 0.0696], ["Ga", 0.0, 0.5, 0.1117], ["Ga", 0.1667, 0.8333, 0.1117], ["Ga", 0.0, 0.0, 0.1117], ["Ga", 0.1667, 0.3333, 0.1117], ["Ga", 0.3333, 0.6667, 0.1117], ["Ga", 0.3333, 0.1667, 0.1117], ["Ga", 0.5, 0.5, 0.1117], ["Ga", 0.6667, 0.8333, 0.1117], ["Ga", 0.5, 0.0, 0.1117], ["Ga", 0.6667, 0.3333, 0.1117], ["Ga", 0.8333, 0.6667, 0.1117], ["Ga", 0.8333, 0.1667, 0.1117], ["N", 0.1667, 0.6667, 0.1255], ["N", 0.3333, 1.0, 0.1255], ["N", 0.1667, 0.1667, 0.1255], ["N", 0.3333, 0.5, 0.1255], ["N", 0.5, 0.8333, 0.1255], ["N", 0.5, 0.3333, 0.1255], ["N", 0.6667, 0.6667, 0.1255], ["N", 0.8333, 1.0, 0.1255], ["N", 0.6667, 0.1667, 0.1255], ["N", 0.8333, 0.5, 0.1255], ["N", 0.0, 0.8333, 0.1255], ["N", 1.0, 0.3333, 0.1255], ["Ga", 0.1667, 0.6667, 0.1676], ["Ga", 0.3333, 1.0, 0.1676], ["Ga", 0.1667, 0.1667, 0.1676], ["Ga", 0.3333, 0.5, 0.1676], ["Ga", 0.5, 0.8333, 0.1676], ["Ga", 0.5, 0.3333, 0.1676], ["Ga", 0.6667, 0.6667, 0.1676], ["Ga", 0.8333, 1.0, 0.1676], ["Ga", 0.6667, 0.1667, 0.1676], ["Ga", 0.8333, 0.5, 0.1676], ["Ga", 0.0, 0.8333, 0.1676], ["Ga", 1.0, 0.3333, 0.1676], ["N", 0.0, 0.5, 0.1814], ["N", 0.1667, 0.8333, 0.1814], ["N", 0.0, 0.0, 0.1814], ["N", 0.1667, 0.3333, 0.1814], ["N", 0.3333, 0.6667, 0.1814], ["N", 0.3333, 0.1667, 0.1814], ["N", 0.5, 0.5, 0.1814], ["N", 0.6667, 0.8333, 0.1814], ["N", 0.5, 0.0, 0.1814], ["N", 0.6667, 0.3333, 0.1814], ["N", 0.8333, 0.6667, 0.1814], ["N", 0.8333, 0.1667, 0.1814], ["Ga", 0.0, 0.5, 0.2235], ["Ga", 0.1667, 0.8333, 0.2235], ["Ga", 0.0, 0.0, 0.2235], ["Ga", 0.1667, 0.3333, 0.2235], ["Ga", 0.3333, 0.6667, 0.2235], ["Ga", 0.3333, 0.1667, 0.2235], ["Ga", 0.5, 0.5, 0.2235], ["Ga", 0.6667, 0.8333, 0.2235], ["Ga", 0.5, 0.0, 0.2235], ["Ga", 0.6667, 0.3333, 0.2235], ["Ga", 0.8333, 0.6667, 0.2235], ["Ga", 0.8333, 0.1667, 0.2235], ["N", 0.1667, 0.6667, 0.2372], ["N", 0.3333, 1.0, 0.2372], ["N", 0.1667, 0.1667, 0.2372], ["N", 0.3333, 0.5, 0.2372], ["N", 0.5, 0.8333, 0.2372], ["N", 0.5, 0.3333, 0.2372], ["N", 0.6667, 0.6667, 0.2372], ["N", 0.8333, 1.0, 0.2372], ["N", 0.6667, 0.1667, 0.2372], ["N", 0.8333, 0.5, 0.2372], ["N", 0.0, 0.8333, 0.2372], ["N", 1.0, 0.3333, 0.2372], ["H", 0.3333, 1.0, 0.2592], ["H", 0.1667, 0.1667, 0.2592], ["H", 0.3333, 0.5, 0.2592], ["H", 0.5, 0.8333, 0.2592], ["H", 0.6667, 0.6667, 0.2592], ["H", 0.6667, 0.1667, 0.2592], ["H", 0.8333, 0.5, 0.2592], ["H", 0.0, 0.8333, 0.2592], ["H", 1.0, 0.3333, 0.2592], ["O", 0.5989, 0.94, 0.8088], ["O", 0.7742, 0.1265, 0.958], ["O", 0.258, 0.8888, 0.7884], ["O", 0.6269, 0.8025, 0.773], ["O", 0.6448, 0.4499, 0.6978], ["O", 0.8457, 0.9786, 0.6788], ["O", 0.6204, 0.4917, 0.9266], ["B", 0.1325, 0.9119, 0.7224], ["B", 0.7834, 0.1006, 0.8821], ["O", 0.1579, 0.5875, 0.8209], ["B", 0.3257, 0.4074, 0.9505], ["O", 0.4019, 0.088, 0.8556], ["B", 0.5914, 0.3657, 0.9382], ["O", 0.89, 0.6973, 0.9607], ["O", 0.8407, 0.0134, 0.8101], ["O", 0.492, 0.0185, 0.6465], ["B", 0.5505, 0.812, 0.7953], ["O", 0.641, 0.8116, 0.9037], ["O", 0.1992, 0.9515, 0.8861], ["Lu", 0.7875, 0.5056, 0.7768], ["B", 0.7296, 0.0445, 0.8151], ["B", 0.0129, 0.6455, 0.7317], ["B", 0.0514, 0.3862, 0.6531], ["B", 0.382, 0.9459, 0.7717], ["O", 0.6305, 0.0116, 0.7194], ["Lu", 0.3352, 0.0605, 0.6679], ["O", 0.8842, 0.8865, 0.7347], ["Lu", 0.6149, 0.172, 0.7393], ["O", 0.4947, 0.7859, 0.6836], ["O", 0.3963, 0.3037, 0.6989], ["O", 0.0508, 0.7673, 0.716], ["O", 0.0778, 0.1843, 0.8019], ["O", 0.1856, 0.964, 0.7483], ["O", 0.6188, 0.8294, 0.6414], ["B", 0.9734, 0.0697, 0.8757], ["Lu", 0.7604, 0.72, 0.9245], ["B", 0.6498, 0.8392, 0.8744], ["Lu", 0.5158, 0.7759, 0.7314], ["B", 0.1338, 0.4564, 0.8178], ["O", 0.6817, 0.3958, 0.6409], ["O", 0.2755, 0.1242, 0.9658], ["O", 0.4243, 0.8331, 0.8634], ["Lu", 0.271, 0.277, 0.8325], ["O", 0.0028, 0.817, 0.9199], ["O", 0.272, 0.6457, 0.8927], ["B", 0.6465, 0.5729, 0.7041], ["B", 0.3632, 0.7907, 0.8889], ["O", 0.4783, 0.0033, 0.9627], ["B", 0.8212, 0.7523, 0.7283], ["O", 0.7599, 0.1712, 0.824], ["O", 0.4949, 0.2459, 0.9237], ["O", 0.0183, 0.3595, 0.7292], ["O", 0.4782, 0.0806, 0.773], ["B", 0.0178, 0.7816, 0.9476], ["Lu", 0.2343, 0.6537, 0.7766], ["B", 0.8923, 0.0411, 0.6534], ["O", 0.3295, 0.4397, 0.9216], ["O", 0.8452, 0.4678, 0.9028], ["O", 0.1674, 0.0653, 0.9235], ["O", 0.6749, 0.3519, 0.9592], ["Lu", 0.5653, 0.8882, 0.9414], ["O", 0.0201, 0.0245, 0.9636], ["O", 0.3921, 0.3289, 0.794], ["O", 0.5701, 0.3677, 0.7607], ["Lu", 0.8413, 0.8351, 0.781], ["O", 0.0042, 0.3383, 0.6803], ["B", 0.085, 0.9501, 0.9034], ["O", 0.8064, 0.65, 0.6426], ["O", 0.4358, 0.422, 0.9656], ["O", 0.5335, 0.1978, 0.6984], ["Lu", 0.9645, 0.8465, 0.6723], ["O", 0.679, 0.7983, 0.9604], ["B", 0.0873, 0.3657, 0.7041], ["O", 0.7799, 0.6313, 0.8822], ["O", 0.4256, 0.7039, 0.8042], ["Lu", 0.4428, 0.3747, 0.8945], ["Lu", 0.6546, 0.0057, 0.6751], ["B", 0.1097, 0.2844, 0.7798], ["O", 0.777, 0.6977, 0.7001], ["O", 0.1588, 0.9887, 0.6978], ["O", 0.6085, 0.737, 0.8542], ["O", 0.1959, 0.369, 0.9622], ["O", 0.3783, 0.6365, 0.6431], ["O", 0.3425, 0.5876, 0.7485], ["B", 0.6822, 0.5172, 0.6443], ["Lu", 0.3421, 0.4016, 0.6648], ["O", 0.1775, 0.4016, 0.8386], ["Lu", 0.8171, 0.3082, 0.9324], ["O", 0.329, 0.2139, 0.6423], ["O", 0.8159, 0.3472, 0.7498], ["O", 0.4337, 0.462, 0.8537], ["O", 0.8384, 0.121, 0.6417], ["B", 0.1579, 0.9185, 0.7773], ["O", 0.5526, 0.5162, 0.6428], ["O", 0.1619, 0.2691, 0.7562], ["O", 0.5374, 0.5837, 0.7132], ["O", 0.1479, 0.8308, 0.9594], ["O", 0.7215, 0.9783, 0.8661], ["O", 0.0195, 0.1016, 0.8472], ["O", 0.9828, 0.0063, 0.6397], ["O", 0.6498, 0.3972, 0.8701], ["O", 0.3649, 0.69, 0.9598], ["B", 0.5185, 0.3403, 0.7887], ["O", 0.9793, 0.9656, 0.8889], ["O", 0.6134, 0.3549, 0.8106], ["O", 0.9534, 0.526, 0.7158], ["O", 0.2762, 0.1891, 0.8733], ["O", 0.7805, 0.6515, 0.8062], ["O", 0.0029, 0.4676, 0.956], ["O", 0.0535, 0.9138, 0.7919], ["B", 0.1476, 0.0753, 0.9523], ["Lu", 0.3589, 0.4092, 0.7404], ["Lu", 0.3617, 0.6311, 0.8479], ["B", 0.5258, 0.3178, 0.6985], ["B", 0.9736, 0.1014, 0.8202], ["Lu", 0.6573, 0.5761, 0.8428], ["O", 0.9231, 0.1493, 0.8886], ["O", 0.7183, 0.1706, 0.8903], ["B", 0.4941, 0.745, 0.656], ["Lu", 0.6151, 0.2074, 0.8479], ["O", 0.7866, 0.6538, 0.7492], ["O", 0.1011, 0.4014, 0.7893], ["Lu", 0.2061, 0.548, 0.9335], ["O", 0.0066, 0.4649, 0.6404], ["O", 0.389, 0.8473, 0.7547], ["O", 0.0327, 0.6383, 0.7605], ["O", 0.2217, 0.3966, 0.7019], ["B", 0.9272, 0.4073, 0.7315], ["B", 0.7665, 0.5, 0.8867], ["O", 0.1539, 0.8792, 0.6453], ["B", 0.2914, 0.0711, 0.8708], ["O", 0.4017, 0.8781, 0.9126], ["O", 0.1482, 0.3512, 0.6412], ["Lu", 0.3483, 0.0211, 0.9322]]}, "definitions": "The barrier for holes is the channel's valence edge less the insulator's, and that for electrons is the insulator's conduction edge less the channel's. By our own rule, the glass's valence edge passes over one filled level for every 20 anions, which in oxides usually puts it 0.2 to 0.7 eV under the highest, and with nitrogen can put it further. Its conduction edge passes over up to as many empty levels that are spread over fewer than ten atoms.", "run_times": ["r²SCAN and HSE06 on the channel's crystal (4 atoms): 11 s on 16 vCPUs (Intel Xeon).", "melt, quench and vibrations of the glass with PET-MAD, 6 runs (120 atoms): 993 to 2,973 s each on 4 vCPUs (AMD EPYC, Intel Xeon).", "r²SCAN relaxation of the glass in the DFT code, 6 runs (120 atoms): 394 to 1,759 s each on 16 vCPUs (Intel Xeon).", "levels of the glass in the DFT code, once with HSE06 and twice with dielectric-dependent PBE0, 6 runs (120 atoms): 572 to 1,559 s each on 16 vCPUs (Intel Xeon).", "melt and quench of the insulator on the channel with PET-MAD, 10 runs (302 atoms): 562 to 1,862 s each on 16 vCPUs (AMD EPYC, Intel Xeon).", "r²SCAN relaxation of the stack in the DFT code, 10 runs (392 atoms): 694 to 1,158 s each on 16 vCPUs (Intel Xeon)."]}